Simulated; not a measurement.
{"formula": "AgRuCl6", "space_group": "R-3", "property": "refractive index and optical absorption", "method": {"name": "r²SCAN by independent particles, moved to HSE06's gap, without excitons, local fields, phonons or spin–orbit coupling", "program": "dft", "known_error": "We have no test on magnets, and in our tests on 54 other crystals with direct gaps over 1.2 eV, it missed the refractive index measured below the gap by 3% on average."}, "notes": ["The onsets share the error of HSE06's gap. In our one test on a magnet of a 4d or 5d metal HSE06's gap was about 2 eV wider than the measured one, and in 44 magnetic insulators of 3d metals it missed by 0.7 eV on average.", "The remaining notes are on the crystal's structure and ground state.", "r²SCAN can choose the wrong magnetic order, or give one to a crystal that really has none."], "caution": "Some of these results are doubtful; see the notes after them.", "structure": {"cell": {"a": 6.161, "c": 17.027}, "sites": [["Ag", "3a", 0, 0, 0], ["Ru", "3b", 0, 0, 0.5], ["Cl", "18f", 0.0156, 0.3154, 0.422]], "relaxed_in": "r²SCAN", "starting_structure": "a calculated one from the Open Quantum Materials Database"}, "values": {"refractive_index_at_long_wavelengths": 3.21, "electronic_permittivity": 10.3, "refractive_index_at_589_nm": 2.07, "refractive_index_at_589_nm_by_polarisation": {"across c": 2.08, "along c": 2.05}, "birefringence_at_long_wavelengths": 0.263, "birefringence_at_589_nm": 0.481, "abbe_number": null, "onset_of_direct_absorption_at_1_per_μm_eV": 1.06, "onset_above_band_gap_eV": 0.04, "onset_of_direct_absorption_at_10_per_μm_eV": 1.2, "direct_absorption_at_589_nm_per_μm": 25, "efficiency_of_an_ideal_solar_cell_0.5_μm_thick_by_direct_absorption_percent": 30.5}, "ground_state": {"method": "r²SCAN", "program": "dft", "energy_above_hull_meV_per_atom": 0, "magnetic_order": "antiferromagnetic"}, "notes_on_the_results": {"notes": ["Every transition is moved up by 0.61 eV, which makes the least direct gap 1.04 eV, as in HSE06. That is also its band gap, to within 0.02 eV.", "The transition across r²SCAN's least direct gap is forbidden or nearly so: its Kane energy 2|p|²/m is under 0.01 eV. No transition at that point up to 3.0 eV higher has a mean Kane energy of 1 eV.", "Some polarisation reaches 1 per μm at 1.04 eV, and at 1.15 eV all of them do, a spread of 0.11 eV. By axis, it is first reached at 1.06 eV across c and 1.07 eV along c.", "Up to 8 eV, the mean ε₂, smoothed by 0.1 eV, has 5 peaks, of which the lowest in energy and the most prominent are 20 at 1.4 eV, 5.5 at 3.0 eV, 4.5 at 4.8 eV and 3.5 at 6.8 eV.", "Light of 589 nm lies above the direct gap, so the index there is the real part of a complex one, which we haven't tested and which can change fast with the wavelength. The mean index doesn't rise from 656 nm to 486, where it is 2.38 and 1.95, so it has no Abbe number.", "Sunlight (AM1.5G) offers 47.0 mA/cm² above the band gap of 1.02 eV, of which a film 500 nm thick on a mirror, with no reflection at its front, absorbs 45.3. With only the radiative loss of a perfect absorber with that gap, a film's efficiency would be 30.5%. That is as uncertain as the absorption near the edge.", "The shift exceeds the gap that it corrects, so the strength of the absorption near the edge is uncertain. Where that absorption is strong, the index is uncertain too, even at long wavelengths. In a magnet one shift for all transitions is crude, and those within an ion's own shell, which colour many such crystals, are missing.", "The order of its spins splits polarisations that the given structure makes alike, so the spread of the onsets is unsure, and the birefringence may owe something to that order.", "The remaining notes are on the crystal's structure and ground state.", "Without a U, the gap in r²SCAN of a compound with moments on an open d shell can be several times too narrow.", "The ground state leaves out spin–orbit coupling, which is strong on Ru, and can change or remove the moments, and with them the order and any gap."]}, "run_times": {"this_property": ["HSE06 single point with band energies (16 atoms, 18 k-points, bands at 9 k-points, spin-polarised): 93 s on 16 vCPUs (Intel Xeon).", "r²SCAN single point with independent-particle optics (16 atoms, 108 k-points, 157 bands, k·p interpolation between the k-points, spin-polarised): 1.9 min on 16 vCPUs (Intel Xeon).", "r²SCAN single point with independent-particle optics (16 atoms, 108 k-points, 1 k-point for the optics, 31 empty bands, spin-polarised): 99 s on 16 vCPUs (Intel Xeon).", "Together these used 82 vCPU-minutes."]}}